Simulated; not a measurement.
{"formula": "TlCaBiI6", "space_group": "P312", "property": "Bader charges", "method": {"name": "r²SCAN+rVV10, with Bader's analysis of the density", "program": "our DFT code", "known_error": "In our tests on over 100 crystals, our DFT code's and VASP's mean charges of an element differed by 0.01 e in the median, and by about 0.3 e at most, in perchlorates, where our DFT code's match a calculation with all the electrons."}, "notes": ["A Bader charge is not an oxidation state: in a salt it's usually smaller, and in an alloy it also counts how the atoms share the space.", "Our own script averages the atoms' charges, and gives any maximum of the density on a bond between two like atoms of a non-metal or metalloid to those atoms.", "The values leave out spin–orbit coupling.", "The remaining notes are on the crystal's structure and ground state.", "Without spin–orbit coupling, the gap in r²SCAN+rVV10 of a compound of Pb, Bi or Po can be far wider than the real one, as it is in PbTe and Bi₂Te₃.", "With spin–orbit coupling a gap in r²SCAN+rVV10 is usually too narrow, so it needn't be nearer the real one than the gap without."], "structure": {"cell": {"a": 7.893, "c": 7.39}, "sites": [["Tl", "1a", 0, 0, 0], ["Ca", "1d", "1/3", "2/3", 0.5], ["Bi", "1f", "2/3", "1/3", 0.5], ["I", "6l", 0.3639, 0.0031, 0.7439]], "relaxed_in": "r²SCAN+rVV10", "starting_structure": "a calculated one from the Alexandria database"}, "values": {"mean_charges_e": {"Tl": 0.63, "Ca": 1.52, "Bi": 1.22, "I": -0.56}, "mean_basin_volumes_Å3": {"Tl": 33.4, "Ca": 14.6, "Bi": 24.5, "I": 53.0}}, "ground_state": {"method": "r²SCAN+rVV10", "program": "our DFT code", "energy_above_hull_meV_per_atom": 32, "magnetic_order": "none"}, "notes_on_the_results": {"notes": ["The basins leave out 2% of the cell, where the density is under 0.001 electrons per bohr³."]}, "run_times": {"this_property": ["Our DFT code, r²SCAN+rVV10 single point with Bader charges (9 atoms, 5×5×5 k-mesh): 38 s on 4 vCPUs (Intel Xeon)."]}}